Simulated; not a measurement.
{"formula": "NbFeSb", "space_group": "F-43m", "property": "relaxed structure and ground state", "method": {"name": "LAK", "program": "VASP 6.6.1", "in_general": "The crystal is relaxed with density functional theory in VASP, a plane-wave PAW code, using LAK, a meta-GGA functional, with spin. DFT starts from a learned potential's guess (PET-MAD or PET-OMat) where that lies near the starting structure, and from the starting structure too where the guess goes far. A few collinear magnetic orders are tried wherever a moment survives, and the relaxation keeps the starting symmetry unless such an order lowers it. All this is at 0 K, for perfectly ordered crystals, without zero-point energy, spin–orbit coupling, a Hubbard U or long-range dispersion forces. VASP gives the energies, forces and stresses, and our own optimiser moves the atoms and the cell, with the stress corrected for the finite cutoff."}, "structure": {"cell": {"a": 6.002}, "sites": [["Nb", "4a", 0, 0, 0], ["Fe", "4c", 0.25, 0.25, 0.25], ["Sb", "4b", 0.5, 0.5, 0.5]], "relaxed_in": "LAK", "starting_structure": "a calculated one from the Materials Project", "before_relaxation": {"space_group": "F-43m", "cell": {"a": 5.941}, "sites": [["Nb", "4a", 0, 0, 0], ["Fe", "4c", 0.25, 0.25, 0.25], ["Sb", "4b", 0.5, 0.5, 0.5]]}}, "values": {"volume_Å3_per_atom": 18.02, "density_g_per_cm3": 8.31, "formation_energy_eV_per_atom": -0.046, "band_gap_eV": 0.9, "least_direct_gap_eV": 1.45, "magnetic_order": "none"}, "notes_on_the_results": {"notes": ["Relaxed NbFeSb: space group F-43m, 3 atoms in the primitive cell, 18.02 Å³ per atom, 8.31 g/cm³", "Neighbours: Nb has 4 Fe at 2.60 Å and 6 Sb at 3.00 Å. Fe has 4 Nb at 2.60 Å and 4 Sb at 2.60 Å. Sb has 4 Fe at 2.60 Å and 6 Nb at 3.00 Å.", "Formation energy: −0.046 eV per atom, from bcc Nb (space group Im-3m), ferromagnetic bcc Fe (space group Im-3m) and rhombohedral Sb (space group R-3m).", "Magnetism: no moments survive from a start with parallel spins.", "Band gap (LAK): 0.90 eV, indirect, from L to X. The least direct gap is 1.45 eV, at X."]}, "run_times": {"this_calculation": ["VASP, LAK single point, 2 runs (3 atoms): 65 s (7×7×7 k-mesh) and 1.9 min (5×5×5 k-mesh, spin-polarised, light settings) on 4 vCPUs (AMD EPYC).", "The learned potential PET-OMat, finite-difference Hessian to precondition DFT's relaxation, 2 runs (3 atoms): 8 to 9 s each on 4 vCPUs (AMD EPYC).", "VASP, LAK relaxation, 2 runs (3 atoms, 3 steps): 2.4 min (5×5×5 k-mesh) and 2.7 min (7×7×7 k-mesh) on 4 vCPUs (AMD EPYC).", "VASP, LAK single point with band energies (3 atoms, 6×6×6 k-mesh, bands at 54 k-points): 2.4 min on 4 vCPUs (AMD EPYC).", "Together these used 43 vCPU-minutes."]}}